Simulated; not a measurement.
{"formula": "LaMgIrIn3", "space_group": "Pmma", "property": "relaxed structure and formation energy", "method": {"name": "r²SCAN", "program": "dft", "known_error": "On alloys and other crystals with few anions or none in our tests, it missed measured formation enthalpies by 0.05 eV per atom and volumes by 1.5% on average. Its competing phases and elements may have used any of our builds. Put on one zero, their energies agreed within 0.13 meV per atom in nine of ten, but about one magnetic run in fifty ended in another state."}, "notes": ["A learned potential took the relaxation's first steps, and DFT finished it. No distortion of lower symmetry was looked for, except any that an order of spins or orbitals brings, so the crystal may be unstable against one.", "The values with spin–orbit coupling rest on a further run, with no atom moved. All the others leave it out.", "The hull is built from a list of measured and predicted phases of these elements, in the same method. Most of those were relaxed by a learned potential and then loosely by DFT, which in a few left the potential's cell as it was.", "In our tests the cohesive energies of 22 transition metals missed by 0.4 eV per atom on average, and a compound carries its elements' errors in proportion.", "The states at the Fermi level are averaged over about 0.1 eV.", "A label such as In1 counts that element's sites, in the structure's order.", "The formation energy is relative to double hcp La, hcp Mg, fcc Ir and tetragonal In.", "Our list of phases has no other structure of this formula, so none was compared."], "structure": {"cell": {"a": 8.396, "b": 4.392, "c": 7.473}, "sites": [["La", "2e", 0.25, 0, 0.3962], ["Mg", "2a", 0, 0, 0], ["Ir", "2e", 0.25, 0, 0.7918], ["In", "2f", 0.25, 0.5, 0.0505], ["In", "4j", 0.0582, 0.5, 0.6967]], "relaxed_in": "r²SCAN", "before_relaxation": {"source": "a guess, made by putting other elements into another crystal's structure, and relaxing or resizing it with learned potentials", "space_group": "Pmma", "cell": {"a": 8.389, "b": 4.396, "c": 7.439}, "sites": [["La", "2e", 0.25, 0, 0.3987], ["Mg", "2a", 0, 0, 0], ["Ir", "2e", 0.25, 0, 0.7923], ["In", "2f", 0.25, 0.5, 0.0497], ["In", "4j", 0.0578, 0.5, 0.6965]]}}, "values": {"formation_energy_eV_per_atom": -0.608, "energy_above_hull_meV_per_atom": 0, "cohesive_energy_eV_per_atom": 3.93, "band_gap_eV": 0.0, "states_at_fermi_level_per_eV_per_atom": 0.41, "unenhanced_sommerfeld_coefficient_mJ_per_K2_per_mol_of_atoms": 0.98, "density_g_per_cm3": 8.44, "volume_Å3_per_atom": 22.96, "magnetic_order": "none", "formation_energy_with_spin_orbit_eV_per_atom": -0.605, "band_gap_with_spin_orbit_eV": 0.0, "states_at_fermi_level_with_spin_orbit_per_eV_per_atom": 0.42, "dimensions_of_bonding": 3, "is_polar": false, "nearest_neighbours_Å": {"Mg–Ir": 2.61, "Ir–In": 2.81, "La–Ir": 2.96}, "neighbours": {"La": "1 Ir at 2.96 Å, 10 In (2 at 3.39, 4 at 3.46 and 4 at 3.53 Å) and 2 Mg at 3.63 Å", "Mg": "2 Ir at 2.61 Å (180° apart), 8 In (4 at 3.06 and 4 at 3.19 Å) and 2 La at 3.63 Å [cuboctahedron]", "Ir": "2 Mg at 2.61 Å, 6 In (4 at 2.81 and 2 at 2.93 Å) and 1 La at 2.96 Å", "In1": "2 Ir at 2.93 Å, 4 Mg at 3.06 Å, 4 In (2 at 3.10 and 2 at 3.20 Å) and 2 La at 3.39 Å [distorted cuboctahedron]", "In2": "2 Ir at 2.81 Å (103° apart), 4 In (2 at 3.10, 1 at 3.20 and 1 at 3.22 Å), 2 Mg at 3.19 Å and 4 La (2 at 3.46 and 2 at 3.53 Å)"}, "lowest_mixture_of_other_formulas": [{"formula": "LaIrIn2", "space_group": "Cmcm", "share_of_atoms": 0.333, "formation_energy_eV_per_atom": -0.701, "structure_is_from": "the Materials Project"}, {"formula": "Mg2IrIn", "space_group": "P6_3/mmc", "share_of_atoms": 0.333, "formation_energy_eV_per_atom": -0.379, "structure_is_from": "OQMD"}, {"formula": "LaIn3", "space_group": "P6_3/mmc", "share_of_atoms": 0.333, "formation_energy_eV_per_atom": -0.598, "structure_is_by_analogy": true}], "energy_above_that_mixture_meV_per_atom": -48}, "notes_on_the_results": {"notes": ["The relaxed crystal is itself among the listed phases, one built by analogy with a form of CeMgRhIn₃.", "No lower state came from starting with parallel spins."]}, "run_times": {"relaxation_and_ground_state": ["The learned potential PET-MAD, first guess at the structure, which DFT may not use (12 atoms): 12 s on 4 vCPUs (AMD EPYC).", "r²SCAN single point, 4 runs (12 atoms): from 13 s (128 k-points, light settings) to 25 s (128 k-points, spin-polarised, light settings) on 4 vCPUs (AMD EPYC), summing to 79 s.", "r²SCAN single point (12 atoms, 320 k-points): 7 s on 16 vCPUs (AMD EPYC).", "r²SCAN relaxation (12 atoms, 144 k-points, 5 steps): 12 s on 16 vCPUs (AMD EPYC).", "r²SCAN single point with band energies (12 atoms, 168 k-points, bands at 170 k-points): 14 s on 16 vCPUs (AMD EPYC).", "r²SCAN single point with density of states (12 atoms, 72 k-points, 576-point k-mesh for the density of states): 12 s on 16 vCPUs (AMD EPYC).", "r²SCAN+SOC single point with density of states (12 atoms, 72 k-points, 576-point k-mesh for the density of states): 43 s on 16 vCPUs (AMD EPYC).", "Together these used 30 vCPU-minutes."]}}